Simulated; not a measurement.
{"formula": "Y2SiO5", "space_group": "C2/c", "property": "Seebeck coefficient against doping and temperature", "of": {"carriers": "electrons"}, "method": {"name": "Boltzmann equation at a constant relaxation time, on r²SCAN's bands with spin–orbit coupling", "program": "The DFT code and BoltzTraP2 26.3.1", "known_error": "In our only tests with gaps over 1 eV in r²SCAN, on three oxides and TiCoSb, whose gaps reach 2.2 eV, it fell short of all 14 measured coefficients, typically by a third. Our checks add no k-points between the lines that a note describes, so a value can occasionally be off by several times what they show, above all where many bands cross near an edge, as in a supercell."}, "notes": ["Each mass is that of one parabolic band with as many electrons and the same conductivity or Seebeck coefficient.", "The values without an axis are for grains of all orientations side by side. In so low a symmetry the axes are the conductivity's principal ones, which are found anew at each doping and temperature.", "While one sign of carrier conducts, the coefficient depends on how the relaxation time changes with energy, and not on its length. The second set of values has scattering in proportion to the density of states, which in doped crystals missed measurements by more, nearly always falling short, and sometimes had the wrong sign.", "The highest power factor is sought among the dopings of 10¹⁷ to 10²¹ per cm³ that give the coefficient the carriers' own sign, and leave the Fermi level within 0.5 eV of the gap.", "Doping only moves the Fermi level in the static crystal's bands, which is crude at 10²¹ per cm³. Phonon drag and polarons are left out, and whether the crystal can be so doped or so heated isn't calculated.", "The remaining notes are on the crystal's structure and ground state.", "The gap in r²SCAN is typically 20 to 30% too narrow, by our tests."], "structure": {"cell": {"a": 14.431, "b": 6.739, "c": 10.426, "beta": 122.2}, "sites": [["Y", "8f", 0.0367, 0.2446, 0.4653], ["Y", "8f", 0.1416, 0.1234, 0.8352], ["Si", "8f", 0.1814, 0.4094, 0.3075], ["O", "8f", 0.0178, 0.0954, 0.8974], ["O", "8f", 0.0898, 0.4978, 0.1415], ["O", "8f", 0.1191, 0.2133, 0.3206], ["O", "8f", 0.2036, 0.1466, 0.6751], ["O", "8f", 0.2005, 0.4319, 0.9371]], "relaxed_in": "r²SCAN", "starting_structure": "a measured one from the Crystallography Open Database"}, "values": {"net_doping_per_cm3": [1e+18, 1e+19, 1e+20, 1e+21], "seebeck_coefficient_microvolt_per_K": {"300 K": [-429, -236, -82, -20], "600 K": [-521, -325, -146, -49], "900 K": [-584, -387, -201, -76]}, "seebeck_coefficient_with_scattering_by_density_of_states_microvolt_per_K": {"300 K": [-380, -190, -44, 64], "600 K": [-463, -267, -88, 55], "900 K": [-517, -319, -130, 29]}, "seebeck_coefficient_by_axis_microvolt_per_K": {"best conducting": {"300 K": [-432, -240, -87, -26], "600 K": [-531, -335, -159, -56], "900 K": [-598, -401, -216, -82]}, "second": {"300 K": [-428, -235, -80, -22], "600 K": [-517, -320, -140, -51], "900 K": [-579, -382, -196, -82]}, "third": {"300 K": [-426, -234, -78, -4], "600 K": [-513, -316, -135, -28], "900 K": [-570, -372, -185, -55]}}, "conductivity_over_relaxation_time_1e18_per_ohm_m_s": {"300 K": [0.044, 0.44, 3.9, 16], "600 K": [0.039, 0.38, 3.4, 15], "900 K": [0.03, 0.3, 2.7, 13]}, "conductivity_over_relaxation_time_by_axis_1e18_per_ohm_m_s": {"best conducting": {"300 K": [0.049, 0.48, 4.5, 26], "600 K": [0.045, 0.44, 4.2, 23], "900 K": [0.037, 0.37, 3.4, 20]}, "second": {"300 K": [0.042, 0.42, 3.7, 12], "600 K": [0.036, 0.36, 3.2, 12], "900 K": [0.028, 0.27, 2.4, 11]}, "third": {"300 K": [0.041, 0.41, 3.5, 9.9], "600 K": [0.035, 0.34, 3.0, 9.8], "900 K": [0.026, 0.25, 2.2, 8.9]}}, "fermi_level_above_the_conduction_band_bottom_eV": {"300 K": [-0.06, 0.0, 0.12, 0.37], "600 K": [-0.19, -0.06, 0.09, 0.34], "900 K": [-0.34, -0.16, 0.04, 0.3]}, "conductivity_mass_in_electron_masses": {"300 K": [0.64, 0.65, 0.72, 1.8], "600 K": [0.73, 0.74, 0.82, 1.9], "900 K": [0.93, 0.94, 1.0, 2.1]}, "seebeck_mass_in_electron_masses": {"300 K": [0.6, 0.61, 0.62, 0.68], "600 K": [0.62, 0.62, 0.63, 0.82], "900 K": [0.67, 0.68, 0.7, 0.87]}, "highest_power_factor_over_relaxation_time_1e10_W_per_m_K2_s": {"300 K": 3.0, "600 K": 7.4, "900 K": 11}, "doping_at_that_power_factor_per_cm3": {"300 K": 4e+19, "600 K": 9e+19, "900 K": 2e+20}, "seebeck_coefficient_at_that_power_factor_microvolt_per_K": {"300 K": -139, "600 K": -151, "900 K": -161}, "gap_of_these_bands_eV": 5.46}, "ground_state": {"method": "r²SCAN", "program": "dft", "energy_above_hull_meV_per_atom": 0, "magnetic_order": "none"}, "notes_on_the_results": {"notes": ["The bands have a gap of 5.46 eV, against a gap of 5.46 eV without spin–orbit coupling.", "Within 0.3 eV of their bottom, the conduction bands have minima at Γ (one valley).", "The sums count the calculated bands' states within 1.2 eV of the band edges, with BoltzTraP2's limit on the Fermi function's argument (fd._FD_XMAX) set to 60. For the second set, our script finds the mean squared velocity at each energy in bins of 0.005 meV, on up to eight randomly shifted k-meshes.", "BoltzTraP2 interpolated the bands from 438 k-points that symmetry leaves distinct, and misses further points near the edges by about 1 meV. The crystal's lattice planes lie up to 8.8 Å apart, so each k-point near a band edge was put on a line of 12 across the zone, at right angles to those planes. As a check, the sums were repeated with lines of half as many, and with a Fourier series that is smoother from one line to the next, each time with other random shifts. That changes the given tables of Seebeck coefficients and conductivities by 5% or less, with a coefficient's size taken as at least 86 μV/K and at most 500."]}, "run_times": {"this_property": ["r²SCAN+SOC single point with band energies, 4 runs (32 atoms, 30 k-points): from 49 s (bands at 34 k-points) to 10 min (bands at 163 k-points) on 16 vCPUs, summing to 16 min.", "BoltzTraP2, band interpolation and Boltzmann transport, 3 runs (32 atoms, 27 bands): from 24 s (222 irreducible k-points) to 32 s (438 irreducible k-points) on 4 vCPUs (AMD EPYC), summing to 80 s.", "BoltzTraP2, band interpolation and search for valleys (32 atoms, 27 bands, 118 irreducible k-points): 3 s on 4 vCPUs (AMD EPYC).", "Together these used 4.2 vCPU-hours."]}}